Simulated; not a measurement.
{"formula": "Sc2Te3", "space_group": "C2/c", "property": "Bader charges", "method": {"name": "r²SCAN+rVV10, with Bader's analysis of the density", "program": "our DFT code", "known_error": "In our tests on over 100 crystals, our DFT code's and VASP's mean charges of an element differed by 0.01 e in the median, and by about 0.3 e at most, in perchlorates, where our DFT code's match a calculation with all the electrons."}, "notes": ["A Bader charge is not an oxidation state: in a salt it's usually smaller, and in an alloy it also counts how the atoms share the space.", "Our own script averages the atoms' charges, and gives any maximum of the density on a bond between two like atoms of a non-metal or metalloid to those atoms.", "The values leave out spin–orbit coupling.", "The remaining notes are on the crystal's structure and ground state.", "With spin–orbit coupling a gap in r²SCAN+rVV10 is usually too narrow, so it needn't be nearer the real one than the gap without."], "caution": "The crystal's structure or ground state is in some doubt; see the notes after the results.", "values": {"mean_charges_e": {"Sc": 1.69, "Te": -1.12}, "mean_basin_volumes_Å3": {"Sc": 11.8, "Te": 41.7}}, "structure": {"cell": {"a": 7.188, "b": 12.359, "c": 7.095, "beta": 109.49}, "sites": [["Sc", "4e", 0, 0.25, 0.25], ["Sc", "4e", 0, 0.5861, 0.25], ["Te", "4c", 0.25, 0.25, 0], ["Te", "8f", 0.2468, 0.4162, 0.5005]], "relaxed_in": "r²SCAN+rVV10", "starting_structure": "a calculated one from the Alexandria database"}, "ground_state": {"method": "r²SCAN+rVV10", "program": "our DFT code", "energy_above_hull_meV_per_atom": 40, "magnetic_order": "none"}, "notes_on_the_results": {"notes": ["The remaining notes are on the crystal's structure and ground state.", "The crystal lies 40 meV per atom above another structure of this formula, a measured one (COD 9008008) in space group Fddd.", "In r²SCAN+rVV10, a gap as narrow as this crystal's is often half the real one, or less."]}, "run_times": {"this_property": ["Our DFT code, r²SCAN+rVV10 single point with Bader charges (10 atoms, 135 k-points): 12 s on 16 vCPUs (AMD EPYC)."]}}